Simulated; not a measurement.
{"formula": "Mg2Ag2Zn", "space_group": "C2/m", "property": "Bader charges", "method": {"name": "r²SCAN, with Bader's analysis of the density", "program": "our DFT code", "known_error": "In our tests on over 100 crystals, our DFT code's and VASP's mean charges of an element differed by 0.01 e in the median, and by about 0.3 e at most, in perchlorates, where our DFT code's match a calculation with all the electrons."}, "notes": ["Sites are numbered by element in the order of the structure's list, and are given only where an element's atoms differ by 0.05 e or more.", "A Bader charge is not an oxidation state: in a salt it's usually smaller, and in an alloy it also counts how the atoms share the space.", "Our own script averages the atoms' charges, and gives any maximum of the density on a bond between two like atoms of a non-metal or metalloid to those atoms.", "Electrons between the atoms, as in an electride, count as an atom's unless the density has a maximum there."], "values": {"mean_charges_e": {"Mg": 1.51, "Ag": -1.21, "Zn": -0.6}, "charges_of_unlike_sites_e": {"Ag1": -0.92, "Ag2": -1.49}, "mean_basin_volumes_Å3": {"Mg": 6.7, "Ag": 26.7, "Zn": 21.2}}, "structure": {"cell": {"a": 9.881, "b": 4.562, "c": 8.16, "beta": 106.89}, "sites": [["Mg", "4i", 0.0512, 0, 0.3514], ["Mg", "4i", 0.1627, 0, 0.0481], ["Ag", "4i", 0.3501, 0, 0.4332], ["Ag", "4i", 0.464, 0, 0.1503], ["Zn", "4i", 0.2542, 0, 0.7259]], "relaxed_in": "r²SCAN", "starting_structure": "a calculated one from the Alexandria database"}, "ground_state": {"method": "r²SCAN", "program": "our DFT code", "energy_above_hull_meV_per_atom": 75, "magnetic_order": "none"}, "run_times": {"this_property": ["Our DFT code, r²SCAN single point with Bader charges (10 atoms, 480 k-points): 15 s on 16 vCPUs (Intel Xeon)."]}}